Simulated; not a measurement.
{"material": "YGa₂ on ZnTe(001)", "family": "metallic compounds on III–V and II–VI semiconductors", "design": {"semiconductor": "ZnTe", "face": "(001)", "contact": "YGa2"}, "name": "YGa₂ on ZnTe(001)", "semiconductor": "ZnTe", "semiconductor_face": "(001)", "contact": "YGa2", "contact_structure": "relaxed from COD 1523117", "contact_space_group": "P6/mmm", "spin": "none, so any magnetic order is left out", "terminating_element": null, "segregated_element": null, "method": "Periodic cells of alternating semiconductor and contact, each with two interfaces and its own orientation of the contact, which takes the strain. The learned potential PET-MAD chose each cell's endings and arrangement. Our DFT code then relaxed all but the semiconductor's middle in r²SCAN (PAW, 480 eV). A barrier joins r²SCAN's Fermi level to the bulk's HSE06 band edges through the electrostatic potential in that middle, with spin–orbit coupling in the valence edge. It and the interface energy are means of the cell's two interfaces. The interface energy is against the bulk semiconductor and the strained contact, whose strain energy is the learned potential's, at the chemical potentials given, which are in the middle of any range that is left free, and against the pure element for any added atoms. That with no reservoir has each cell at the potentials that favour it least, of those that the two crystals allow. A relaxation has settled once its forces are under 0.12 eV/Å and the next step promises under 0.03 eV, or once they are under 0.35 eV/Å and two steps have gained under 0.03 eV.", "check_against_measurements": {"summary": "This method failed its comparison with measurements on such contacts. Against 47 published barriers of cleanly laid contacts on III–V crystals, nearly all pure metals and two on an antimony-covered face, it was 0.30 eV off (root mean square), and 0.19 eV too low on average. The difference between two contacts on one crystal was 0.22 eV off, which is worse than the 0.17 eV of predicting none, though the difference between two semiconductors under one metal did beat that. These compounds, the ordered alloys and interface energies are unchecked. So these values are this method's, and aren't known to be a real contact's.", "properties": {}}, "notes": ["every interface is clean and at 0 K; the search lets the outer 3 to 4 Å of each crystal mix, which for a reactive metal can take up most or all of the contact, as that may be only 11 Å thick", "the search is short and can miss the lowest arrangement, and the barriers have no image lowering or band bending", "the k-mesh is shifted to leave out the zone's centre, so states at a band's very edge aren't sampled; a negative barrier means that the Fermi level lies in the band, and its size is rough", "VASP supplied the band edges' small steps from the k-mesh to the true extrema, and the spin–orbit shift", "the comparison with measurements above has no II–VI crystal; in a separate one, electron barriers on ZnS, ZnTe and CdTe were nearly 0.4 eV too low"], "caution": "Some of these results are doubtful; see the notes after them.", "electron_barrier_eV": 0.37, "hole_barrier_eV": 1.59, "hse06_band_gap_eV": 1.96, "interface_energy_J_per_m2": 0.02, "interface_energy_with_no_reservoir_J_per_m2": 1.31, "values_are": "means over the cells", "cells_without_a_result": 0, "barrier_standard_error_eV": 0.26, "barrier_standard_error_is": "from these cells' scatter", "chemical_potentials_against_the_elements_eV": {"Zn": -0.57, "Te": -0.57, "Y": -1.18, "Ga": -0.59}, "cells": [{"contact_face": "(10-10)", "contact_strains_percent": [4.5, 3.6], "area_angstrom2": 37.4, "formula": "Ga16Te17Y13Zn14", "electron_barrier_eV": 0.11, "hole_barrier_eV": 1.85, "interface_energy_J_per_m2": -0.12, "rough_electron_barriers_at_the_semiconductors_upper_and_lower_faces_from_the_field_in_its_middle_eV": [0.22, 0.0], "k_mesh": [4, 4, 1], "largest_force_eV_per_angstrom": 0.082, "relaxation_settled": true, "thickest_mixed_layer_angstrom": 1.2, "contact_atoms": 29, "contact_atoms_over_3.6_angstrom_from_the_semiconductors": 21, "structure_from_the_learned_potential": {"lattice_angstrom": [[4.324, 4.324, 0.0], [-4.324, 4.324, 0.0], [-2.163, 2.137, 41.743]], "species": ["Ga", "Ga", "Ga", "Ga", "Y", "Y", "Y", "Y", "Te", "Te", "Zn", "Zn", "Te", "Te", "Zn", "Zn", "Te", "Te", "Zn", "Zn", "Te", "Te", "Zn", "Zn", "Te", "Te", "Zn", "Zn", "Te", "Te", "Zn", "Zn", "Te", "Te", "Zn", "Zn", "Te", "Te", "Y", "Te", "Y", "Y", "Ga", "Ga", "Ga", "Ga", "Y", "Y", "Ga", "Ga", "Ga", "Ga", "Y", "Y", "Ga", "Ga", "Ga", "Ga", "Y", "Y"], "cartesian_positions_angstrom": [[0.01, 0.012, -15.328], [0.01, 4.345, -15.328], [0.007, 2.179, -13.898], [0.007, 6.503, -13.893], [2.171, 4.34, -13.274], [-2.153, 4.34, -13.274], [0.008, 2.177, -10.968], [0.008, 6.501, -10.965], [2.168, 4.338, -10.156], [-2.156, 4.338, -10.156], [0.007, 0.005, -8.415], [0.007, 4.328, -8.415], [0.0, 2.165, -6.934], [0.0, 6.489, -6.934], [2.162, 6.486, -5.35], [2.162, 2.162, -5.35], [-2.162, 4.324, -3.822], [2.162, 4.324, -3.822], [4.324, 4.324, -2.293], [0.0, 4.324, -2.293], [0.0, 2.162, -0.764], [0.0, 6.486, -0.764], [2.162, 6.486, 0.764], [2.162, 2.162, 0.764], [-2.162, 4.324, 2.293], [2.162, 4.324, 2.293], [4.324, 4.324, 3.822], [0.0, 4.324, 3.822], [0.0, 2.162, 5.35], [0.0, 6.486, 5.35], [2.162, 6.552, 6.852], [2.162, 2.09, 6.852], [2.161, 4.32, 8.264], [-2.163, 4.321, 8.53], [0.193, 4.32, 9.905], [4.129, 4.32, 9.905], [0.005, 6.484, 11.472], [-0.0, 2.159, 11.471], [-2.162, 4.325, 12.207], [2.159, 4.322, 13.573], [-0.005, 6.486, 14.711], [-0.004, 2.158, 14.711], [-2.162, 4.323, 15.145], [2.166, 4.321, 16.148], [-2.166, 2.348, 16.905], [-2.167, 6.296, 16.908], [-0.048, 4.315, 18.181], [-4.275, 4.322, 18.183], [-2.156, 6.445, 19.333], [-2.159, 2.187, 19.33], [2.162, 4.316, 20.44], [-2.162, 4.315, 20.529], [0.004, 6.477, 21.665], [0.003, 2.155, 21.666], [2.166, 4.315, 22.851], [-2.158, 4.315, 22.91], [-2.159, 2.142, 24.011], [-2.159, 6.489, 24.011], [-4.319, 4.315, 25.256], [0.008, 4.315, 25.256]]}, "structure_relaxed_in_r2scan": {"lattice_angstrom": [[4.324, 4.324, 0.0], [-4.324, 4.324, 0.0], [-2.164, 2.133, 41.693]], "species": ["Ga", "Ga", "Ga", "Ga", "Y", "Y", "Y", "Y", "Te", "Te", "Zn", "Zn", "Te", "Te", "Zn", "Zn", "Te", "Te", "Zn", "Zn", "Te", "Te", "Zn", "Zn", "Te", "Te", "Zn", "Zn", "Te", "Te", "Zn", "Zn", "Te", "Te", "Zn", "Zn", "Te", "Te", "Y", "Te", "Y", "Y", "Ga", "Ga", "Ga", "Ga", "Y", "Y", "Ga", "Ga", "Ga", "Ga", "Y", "Y", "Ga", "Ga", "Ga", "Ga", "Y", "Y"], "cartesian_positions_angstrom": [[0.009, 0.017, -15.276], [0.009, 4.345, -15.276], [0.008, 2.181, -13.884], [0.008, 6.505, -13.879], [2.17, 4.343, -13.226], [-2.154, 4.342, -13.226], [0.007, 2.179, -10.885], [0.007, 6.503, -10.882], [2.168, 4.34, -10.17], [-2.155, 4.34, -10.17], [0.006, 0.004, -8.467], [0.006, 4.325, -8.467], [0.001, 2.164, -6.912], [0.001, 6.488, -6.914], [2.162, 6.486, -5.35], [2.162, 2.162, -5.35], [-2.162, 4.324, -3.822], [2.162, 4.324, -3.822], [4.324, 4.324, -2.293], [0.0, 4.324, -2.293], [0.0, 2.162, -0.764], [0.0, 6.486, -0.764], [2.162, 6.486, 0.764], [2.162, 2.162, 0.764], [-2.162, 4.324, 2.293], [2.162, 4.324, 2.293], [4.324, 4.324, 3.822], [0.0, 4.324, 3.822], [0.0, 2.162, 5.35], [0.0, 6.486, 5.35], [2.162, 6.57, 6.878], [2.162, 2.077, 6.877], [2.162, 4.323, 8.249], [-2.163, 4.325, 8.526], [0.208, 4.322, 9.925], [4.115, 4.322, 9.925], [0.001, 6.484, 11.463], [0.001, 2.16, 11.463], [-2.161, 4.321, 12.278], [2.162, 4.319, 13.512], [0.002, 6.482, 14.741], [0.001, 2.156, 14.74], [-2.158, 4.319, 15.268], [2.17, 4.319, 16.092], [-2.163, 2.276, 16.926], [-2.164, 6.361, 16.926], [-0.033, 4.32, 18.159], [-4.283, 4.316, 18.161], [-2.157, 6.47, 19.353], [-2.154, 2.164, 19.353], [2.162, 4.316, 20.458], [-2.158, 4.317, 20.489], [0.005, 6.478, 21.694], [0.005, 2.153, 21.694], [2.171, 4.315, 22.879], [-2.152, 4.315, 22.899], [-2.158, 2.15, 24.0], [-2.158, 6.48, 24.0], [-4.318, 4.315, 25.187], [0.006, 4.315, 25.188]]}}, {"contact_face": "(10-10)", "contact_strains_percent": [4.5, 3.6], "area_angstrom2": 93.5, "formula": "Ga40Te45Y27Zn40", "electron_barrier_eV": 0.63, "hole_barrier_eV": 1.33, "interface_energy_J_per_m2": 0.15, "k_mesh": [4, 4, 1], "largest_force_eV_per_angstrom": 0.052, "relaxation_settled": true, "thickest_mixed_layer_angstrom": 0.0, "contact_atoms": 67, "contact_atoms_over_3.6_angstrom_from_the_semiconductors": 51, "structure_from_the_learned_potential": {"lattice_angstrom": [[4.324, 8.647, 0.0], [-8.647, 4.324, 0.0], [-5.202, -1.748, 43.403]], "species": ["Ga", "Ga", "Ga", "Ga", "Ga", "Ga", "Ga", "Ga", "Ga", "Ga", "Y", "Y", "Y", "Y", "Y", "Y", "Te", "Te", "Te", "Te", "Te", "Zn", "Zn", "Zn", "Zn", "Zn", "Te", "Te", "Te", "Te", "Te", "Zn", "Zn", "Zn", "Zn", "Zn", "Te", "Te", "Te", "Te", "Te", "Zn", "Zn", "Zn", "Zn", "Zn", "Te", "Te", "Te", "Te", "Te", "Zn", "Zn", "Zn", "Zn", "Zn", "Te", "Te", "Te", "Te", "Te", "Zn", "Zn", "Zn", "Zn", "Zn", "Te", "Te", "Te", "Te", "Te", "Zn", "Zn", "Zn", "Zn", "Zn", "Te", "Te", "Te", "Te", "Te", "Zn", "Zn", "Zn", "Zn", "Zn", "Te", "Te", "Te", "Te", "Te", "Zn", "Zn", "Zn", "Zn", "Zn", "Te", "Te", "Te", "Te", "Te", "Y", "Y", "Y", "Y", "Y", "Y", "Ga", "Ga", "Ga", "Ga", "Ga", "Ga", "Ga", "Ga", "Ga", "Ga", "Y", "Y", "Y", "Y", "Y", "Ga", "Ga", "Ga", "Ga", "Ga", "Ga", "Ga", "Ga", "Ga", "Ga", "Y", "Y", "Y", "Y", "Y", "Ga", "Ga", "Ga", "Ga", "Ga", "Ga", "Ga", "Ga", "Ga", "Ga", "Y", "Y", "Y", "Y", "Y"], "cartesian_positions_angstrom": [[-2.493, 7.82, -17.8], [-6.115, 5.192, -17.806], [0.019, 4.348, -17.697], [-5.136, 11.283, -17.654], [-3.474, 1.726, -17.648], [-3.778, 9.509, -16.419], [-4.844, 3.491, -16.419], [-1.351, 6.023, -16.405], [-7.271, 6.976, -16.411], [2.172, 8.66, -16.245], [-4.31, 6.502, -15.765], [-1.815, 3.126, -15.523], [1.846, 5.553, -15.526], [-0.84, 8.97, -15.49], [-7.786, 4.041, -15.492], [2.167, 8.658, -13.211], [-4.446, 10.702, -13.165], [-4.192, 2.292, -13.156], [0.026, 6.496, -13.123], [-0.015, 2.171, -13.116], [-4.322, 6.491, -12.871], [-2.158, 10.813, -11.613], [-2.148, 6.502, -11.488], [-6.492, 6.478, -11.48], [2.098, 6.334, -11.368], [-2.092, 2.322, -11.358], [-2.127, 8.693, -10.022], [-6.514, 4.286, -10.02], [2.168, 8.651, -9.941], [-2.136, 4.408, -9.879], [-6.504, 8.575, -9.878], [-4.368, 4.33, -8.426], [-4.273, 8.647, -8.426], [-0.033, 8.681, -8.412], [-8.605, 4.296, -8.408], [0.003, 4.328, -8.324], [0.0, 10.829, -6.9], [-4.323, 6.488, -6.908], [-4.323, 10.794, -6.899], [0.0, 2.133, -6.888], [0.001, 6.521, -6.888], [2.162, 6.486, -5.35], [-2.162, 2.162, -5.35], [-2.162, 6.486, -5.35], [-2.162, 10.809, -5.35], [-6.486, 6.486, -5.35], [2.162, 8.647, -3.822], [-2.162, 4.324, -3.822], [-2.162, 8.647, -3.822], [-6.486, 4.324, -3.822], [-6.486, 8.647, -3.822], [-4.324, 8.647, -2.293], [0.0, 0.0, -2.293], [0.0, 4.324, -2.293], [0.0, 8.647, -2.293], [-4.324, 4.324, -2.293], [-4.324, 10.809, -0.764], [0.0, 2.162, -0.764], [0.0, 6.486, -0.764], [0.0, 10.809, -0.764], [-4.324, 6.486, -0.764], [-2.162, 6.486, 0.764], [-2.162, 10.809, 0.764], [-6.486, 6.486, 0.764], [2.162, 6.486, 0.764], [-2.162, 2.162, 0.764], [-2.162, 8.647, 2.293], [-6.486, 4.324, 2.293], [-6.486, 8.647, 2.293], [2.162, 8.647, 2.293], [-2.162, 4.324, 2.293], [0.0, 4.324, 3.822], [0.0, 8.647, 3.822], [-4.324, 4.324, 3.822], [-4.324, 8.647, 3.822], [-8.647, 4.324, 3.822], [0.0, 6.486, 5.35], [0.0, 10.809, 5.35], [-4.324, 6.486, 5.35], [-4.324, 10.809, 5.35], [0.0, 2.162, 5.35], [-6.478, 6.519, 6.859], [2.162, 6.442, 6.871], [-2.162, 2.16, 6.819], [-2.162, 6.527, 6.872], [-2.169, 10.772, 6.859], [-2.083, 4.306, 8.35], [2.075, 8.662, 8.352], [-6.488, 4.321, 8.4], [-6.452, 8.614, 8.456], [-2.199, 8.676, 8.459], [4.168, 8.692, 9.822], [-4.176, 4.273, 9.826], [0.025, 4.314, 9.944], [-0.032, 8.647, 9.953], [-4.327, 8.647, 10.041], [-0.004, 6.478, 11.338], [-0.002, 2.131, 11.584], [-4.336, 2.189, 11.587], [-4.435, 10.913, 11.594], [-4.219, 6.381, 11.593], [-6.492, 4.325, 11.681], [-6.138, 7.36, 13.969], [-2.524, 9.935, 13.97], [-3.401, 3.99, 14.005], [3.388, 8.986, 14.006], [-0.006, 6.486, 14.23], [-6.491, 4.326, 14.714], [-0.48, 3.488, 14.873], [0.469, 9.478, 14.875], [2.959, 5.978, 14.905], [-2.967, 6.993, 14.91], [0.84, 1.709, 16.132], [-5.17, 2.62, 16.125], [-4.329, 8.649, 16.183], [1.779, 7.786, 16.278], [-1.784, 5.185, 16.278], [-1.301, 8.249, 17.423], [-3.882, 11.654, 17.329], [-2.166, 2.162, 17.335], [-4.773, 5.645, 17.328], [1.289, 4.722, 17.419], [-4.321, 8.644, 18.6], [1.738, 7.78, 18.669], [-5.179, 2.618, 18.554], [0.852, 1.708, 18.563], [-1.747, 5.186, 18.667], [-3.041, 6.921, 19.771], [3.035, 6.038, 19.757], [0.434, 9.55, 19.727], [-6.481, 4.321, 19.714], [-0.447, 3.426, 19.739], [-0.012, 6.488, 20.936], [-2.597, 9.944, 20.941], [-0.856, 0.427, 20.944], [-3.464, 3.893, 20.966], [-6.053, 7.344, 20.914], [-3.031, 6.918, 22.17], [3.027, 6.014, 22.152], [0.422, 9.527, 22.124], [-6.471, 4.313, 22.115], [-0.418, 3.485, 22.14], [-1.718, 5.204, 23.316], [-4.345, 8.615, 23.328], [1.714, 7.78, 23.211], [-5.198, 2.589, 23.289], [0.88, 1.725, 23.216], [1.295, 4.757, 24.521], [-1.319, 8.241, 24.549], [-3.898, 11.637, 24.47], [-2.156, 2.192, 24.47], [-4.734, 5.59, 24.553]]}, "structure_relaxed_in_r2scan": {"lattice_angstrom": [[4.324, 8.647, 0.0], [-8.647, 4.324, 0.0], [-5.198, -1.744, 43.451]], "species": ["Ga", "Ga", "Ga", "Ga", "Ga", "Ga", "Ga", "Ga", "Ga", "Ga", "Y", "Y", "Y", "Y", "Y", "Y", "Te", "Te", "Te", "Te", "Te", "Zn", "Zn", "Zn", "Zn", "Zn", "Te", "Te", "Te", "Te", "Te", "Zn", "Zn", "Zn", "Zn", "Zn", "Te", "Te", "Te", "Te", "Te", "Zn", "Zn", "Zn", "Zn", "Zn", "Te", "Te", "Te", "Te", "Te", "Zn", "Zn", "Zn", "Zn", "Zn", "Te", "Te", "Te", "Te", "Te", "Zn", "Zn", "Zn", "Zn", "Zn", "Te", "Te", "Te", "Te", "Te", "Zn", "Zn", "Zn", "Zn", "Zn", "Te", "Te", "Te", "Te", "Te", "Zn", "Zn", "Zn", "Zn", "Zn", "Te", "Te", "Te", "Te", "Te", "Zn", "Zn", "Zn", "Zn", "Zn", "Te", "Te", "Te", "Te", "Te", "Y", "Y", "Y", "Y", "Y", "Y", "Ga", "Ga", "Ga", "Ga", "Ga", "Ga", "Ga", "Ga", "Ga", "Ga", "Y", "Y", "Y", "Y", "Y", "Ga", "Ga", "Ga", "Ga", "Ga", "Ga", "Ga", "Ga", "Ga", "Ga", "Y", "Y", "Y", "Y", "Y", "Ga", "Ga", "Ga", "Ga", "Ga", "Ga", "Ga", "Ga", "Ga", "Ga", "Y", "Y", "Y", "Y", "Y"], "cartesian_positions_angstrom": [[-2.5, 7.825, -17.817], [-6.128, 5.164, -17.82], [0.009, 4.336, -17.713], [-5.144, 11.269, -17.696], [-3.483, 1.725, -17.685], [-3.799, 9.515, -16.453], [-4.825, 3.48, -16.448], [-1.337, 6.035, -16.415], [-7.295, 6.954, -16.424], [2.173, 8.657, -16.291], [-4.313, 6.494, -15.8], [-1.802, 3.106, -15.574], [1.827, 5.562, -15.578], [-0.849, 8.991, -15.547], [-7.778, 4.001, -15.546], [2.168, 8.65, -13.284], [-4.444, 10.693, -13.128], [-4.191, 2.284, -13.121], [0.038, 6.485, -13.113], [-0.026, 2.167, -13.106], [-4.322, 6.486, -12.882], [-2.157, 10.81, -11.62], [-2.151, 6.497, -11.505], [-6.488, 6.475, -11.498], [2.102, 6.366, -11.343], [-2.092, 2.283, -11.338], [-2.125, 8.686, -10.004], [-6.516, 4.285, -10.001], [2.166, 8.648, -9.868], [-2.132, 4.4, -9.871], [-6.508, 8.574, -9.87], [-4.365, 4.333, -8.442], [-4.275, 8.64, -8.443], [-0.035, 8.682, -8.405], [-8.607, 4.291, -8.403], [0.003, 4.326, -8.332], [-0.004, 10.836, -6.878], [-4.323, 6.486, -6.89], [-4.318, 10.784, -6.878], [0.004, 2.134, -6.866], [-0.003, 6.516, -6.865], [2.162, 6.486, -5.35], [-2.162, 2.162, -5.35], [-2.162, 6.486, -5.35], [-2.162, 10.809, -5.35], [-6.486, 6.486, -5.35], [2.162, 8.647, -3.822], [-2.162, 4.324, -3.822], [-2.162, 8.647, -3.822], [-6.486, 4.324, -3.822], [-6.486, 8.647, -3.822], [-4.324, 8.647, -2.293], [0.0, 0.0, -2.293], [0.0, 4.324, -2.293], [0.0, 8.647, -2.293], [-4.324, 4.324, -2.293], [-4.324, 10.809, -0.764], [0.0, 2.162, -0.764], [0.0, 6.486, -0.764], [0.0, 10.809, -0.764], [-4.324, 6.486, -0.764], [-2.162, 6.486, 0.764], [-2.162, 10.809, 0.764], [-6.486, 6.486, 0.764], [2.162, 6.486, 0.764], [-2.162, 2.162, 0.764], [-2.162, 8.647, 2.293], [-6.486, 4.324, 2.293], [-6.486, 8.647, 2.293], [2.162, 8.647, 2.293], [-2.162, 4.324, 2.293], [0.0, 4.324, 3.822], [0.0, 8.647, 3.822], [-4.324, 4.324, 3.822], [-4.324, 8.647, 3.822], [-8.647, 4.324, 3.822], [0.0, 6.486, 5.35], [0.0, 10.809, 5.35], [-4.324, 6.486, 5.35], [-4.324, 10.809, 5.35], [0.0, 2.162, 5.35], [-6.478, 6.52, 6.868], [2.16, 6.442, 6.893], [-2.162, 2.158, 6.838], [-2.16, 6.522, 6.893], [-2.17, 10.768, 6.868], [-2.087, 4.303, 8.349], [2.083, 8.66, 8.35], [-6.489, 4.319, 8.325], [-6.455, 8.616, 8.449], [-2.193, 8.671, 8.449], [4.206, 8.678, 9.806], [-4.214, 4.283, 9.802], [0.023, 4.311, 9.967], [-0.027, 8.648, 9.971], [-4.324, 8.642, 10.049], [0.001, 6.478, 11.343], [-0.008, 2.111, 11.574], [-4.323, 2.204, 11.571], [-4.429, 10.896, 11.571], [-4.222, 6.382, 11.567], [-6.489, 4.321, 11.743], [-6.103, 7.356, 14.017], [-2.546, 9.931, 14.014], [-3.416, 3.983, 14.034], [3.415, 8.986, 14.041], [-0.002, 6.487, 14.25], [-6.488, 4.324, 14.743], [-0.458, 3.493, 14.867], [0.459, 9.472, 14.86], [2.987, 5.992, 14.948], [-2.986, 6.982, 14.922], [0.839, 1.716, 16.143], [-5.161, 2.604, 16.123], [-4.318, 8.643, 16.211], [1.782, 7.811, 16.274], [-1.786, 5.164, 16.262], [-1.306, 8.252, 17.381], [-3.879, 11.651, 17.312], [-2.163, 2.164, 17.294], [-4.766, 5.635, 17.313], [1.309, 4.714, 17.379], [-4.322, 8.646, 18.617], [1.713, 7.764, 18.663], [-5.193, 2.596, 18.546], [0.877, 1.727, 18.571], [-1.734, 5.189, 18.65], [-3.019, 6.931, 19.768], [3.022, 6.033, 19.766], [0.422, 9.534, 19.731], [-6.478, 4.315, 19.709], [-0.437, 3.439, 19.742], [-0.012, 6.487, 20.958], [-2.591, 9.937, 20.95], [-0.855, 0.424, 20.946], [-3.471, 3.892, 20.955], [-6.042, 7.344, 20.94], [-3.033, 6.909, 22.185], [3.047, 6.042, 22.174], [0.426, 9.527, 22.145], [-6.485, 4.298, 22.133], [-0.442, 3.458, 22.16], [-1.738, 5.185, 23.33], [-4.32, 8.632, 23.343], [1.738, 7.796, 23.244], [-5.184, 2.597, 23.315], [0.87, 1.714, 23.247], [1.299, 4.75, 24.569], [-1.319, 8.235, 24.6], [-3.892, 11.635, 24.55], [-2.163, 2.192, 24.554], [-4.734, 5.594, 24.598]]}}], "notes_on_the_results": {"notes": ["in cells 1 and 2 the two interfaces together are rich in the semiconductor's anions, as the search could choose among a face's endings and add atoms; a real contact with fewer to draw on could have another barrier", "at electron barriers under 0.19 eV the Fermi level is inside r²SCAN's own conduction band, whose electrons may hold the barrier up", "a negative interface energy may mean that the two crystals gain by reacting, or may come from where a free chemical potential was put in its range. The barrier is that of the arrangements found, and another search could give a different one", "the search could add or remove atoms at the chemical potentials given, as if from a reservoir, and the interface energy includes what that gained; had the two crystals been their only source, with pure elements left over, the same cells would give 1.31 J/m², or less if those elements reacted in turn", "the calculated gap is 0.2 to 0.4 eV narrower than the measured one"]}, "run_times": ["structure search with the learned potential PET-MAD, 2 runs (60 to 152 atoms): 219 to 846 s each on 16 vCPUs (AMD EPYC, Intel Xeon).", "r²SCAN relaxation in our DFT code, 2 runs (60 to 152 atoms): 40 to 222 s each on 16 vCPUs (AMD EPYC).", "r²SCAN single point in our DFT code (60 atoms): 269 s on 16 vCPUs (Intel Xeon).", "r²SCAN single point in our DFT code (152 atoms): 246 s on 60 vCPUs (AMD EPYC)."]}